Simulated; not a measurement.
{"formula": "C20H14ClN", "space_group": "P-1", "property": "refractive index and optical absorption", "method": {"name": "r²SCAN+rVV10 by independent particles, moved to HSE06's gap, without excitons, local fields, phonons or spin–orbit coupling", "program": "dft", "known_error": "In our tests on three crystals of molecules or rare-gas atoms the refractive index was 6 to 9% too high, partly because their relaxed cells are denser than the measured ones."}, "notes": ["Local fields, which are strong in a molecule or a molecular ion, would lower the index most along its bonds, and can halve the birefringence.", "The onsets rest on HSE06's gap, which is too narrow in such crystals, and leave out excitons, which lower a real edge and so take back much of that error, or reverse it. In our two tests, that gap lay 0.3 and 0.4 eV above the measured edge of absorption.", "Coordinates of k are in the reciprocal axes of the conventional cell.", "The remaining notes are on the crystal's structure and ground state.", "In a crystal of molecules, the gap in r²SCAN+rVV10 was typically 35 to 45% narrower than by G₀W₀ in our tests."], "values": {"refractive_index_at_long_wavelengths": 1.89, "electronic_permittivity": 3.58, "refractive_index_at_589_nm": 1.98, "refractive_index_at_589_nm_by_polarisation": {"at 20° from b": 1.63, "at 40° from c": 2.03, "at 53° from a": 2.24}, "birefringence_at_long_wavelengths": 0.494, "birefringence_at_589_nm": 0.606, "abbe_number": 12, "onset_of_direct_absorption_at_1_per_μm_eV": 3.83, "onset_above_band_gap_eV": 0.09, "onset_of_direct_absorption_at_10_per_μm_eV": 3.83, "direct_absorption_at_589_nm_per_μm": 0, "efficiency_of_an_ideal_solar_cell_0.5_μm_thick_by_direct_absorption_percent": 0.2}, "structure": {"cell": {"a": 5.535, "b": 10.324, "c": 13.28, "alpha": 103.06, "beta": 89.46, "gamma": 102.05}, "sites": [["C", "2i", 0.0332, 0.1857, 0.2848], ["C", "2i", 0.0437, 0.5806, 0.2521], ["C", "2i", 0.0218, 0.2829, 0.5802], ["C", "2i", 0.0561, 0.7764, 0.5301], ["C", "2i", 0.1131, 0.6336, 0.3561], ["C", "2i", 0.108, 0.2518, 0.3889], ["C", "2i", 0.1928, 0.2146, 0.2059], ["C", "2i", 0.1589, 0.3877, 0.7912], ["C", "2i", 0.2023, 0.9086, 0.7338], ["C", "2i", 0.2271, 0.2522, 0.6227], ["C", "2i", 0.2337, 0.4396, 0.9037], ["C", "2i", 0.2919, 0.3033, 0.727], ["C", "2i", 0.3234, 0.9201, 0.2401], ["C", "2i", 0.3375, 0.3439, 0.4104], ["C", "2i", 0.29, 0.9884, 0.832], ["C", "2i", 0.3525, 0.9205, 0.6478], ["C", "2i", 0.4178, 0.3043, 0.2293], ["C", "2i", 0.4109, 0.9941, 0.3371], ["C", "2i", 0.4774, 0.9291, 0.1568], ["C", "2i", 0.4913, 0.3698, 0.3321], ["H", "2i", 0.1409, 0.1655, 0.1257], ["H", "2i", 0.1489, 0.5137, 0.2045], ["H", "2i", 0.141, 0.8546, 0.2283], ["H", "2i", 0.1631, 0.5301, 0.9381], ["H", "2i", 0.1631, 0.3622, 0.9472], ["H", "2i", 0.2723, 0.6092, 0.3884], ["H", "2i", 0.1786, 0.9853, 0.8991], ["H", "2i", 0.3368, 0.1885, 0.5744], ["H", "2i", 0.3019, 0.9858, 0.4044], ["H", "2i", 0.3925, 0.3934, 0.4901], ["H", "2i", 0.3308, 0.5604, 0.6508], ["H", "2i", 0.4346, 0.4641, 0.9146], ["H", "2i", 0.4506, 0.278, 0.7589], ["H", "2i", 0.5394, 0.3242, 0.1676], ["N", "2i", 0.2768, 0.8543, 0.548], ["Cl", "2i", 0.3707, 0.8294, 0.0348]], "relaxed_in": "r²SCAN+rVV10", "starting_structure": "a measured one from the Crystallography Open Database"}, "ground_state": {"method": "r²SCAN+rVV10", "program": "dft", "energy_above_hull_meV_per_atom": 202, "magnetic_order": "none"}, "notes_on_the_results": {"notes": ["Every transition is moved up by 0.67 eV, which makes the least direct gap 3.83 eV, as in HSE06. The band gap in HSE06 is 3.74 eV, and without phonons nothing is absorbed between the two.", "The transition across r²SCAN+rVV10's least direct gap, at a point near k = (0.37, 0.08, 0.37), is weak: its Kane energy 2|p|²/m is 0.24 eV, as a mean over polarisations. The first transition at that point whose mean Kane energy is 1 eV or more lies 0.07 eV higher. But absorption is strong just above that gap, so the transition across the least direct gap doesn't describe the edge.", "Some polarisation reaches 1 per μm at 3.83 eV, and at 4.18 eV all of them do, a spread of 0.35 eV. The first polarisation lies at 51° from a and the last at 27° from b, 84° apart. In between, the strongest absorption falls back to 1.3 per μm, at 4.10 eV.", "Up to 11 eV, the mean ε₂, smoothed by 0.1 eV, has 5 peaks, of which the lowest in energy and the most prominent are 6.2 at 3.9 eV, 4.4 at 4.6 eV, 2.9 at 5.1 eV and 4.1 at 5.8 eV.", "The remaining notes are on the crystal's structure and ground state.", "Its volume ends 7% smaller than in the measured structure from which it began. The calculation leaves out thermal and zero-point expansion."]}, "run_times": {"this_property": ["HSE06 single point with band energies (72 atoms, 12 k-points, bands at 5 k-points): 23 s on 32 vCPUs (AMD EPYC).", "r²SCAN+rVV10 single point with independent-particle optics (72 atoms, 30 k-points, 280 bands, k·p interpolation between the k-points): 64 s on 16 vCPUs (Intel Xeon).", "r²SCAN+rVV10 single point with independent-particle optics (72 atoms, 30 k-points, 1 k-point for the optics, 101 empty bands): 56 s on 16 vCPUs (Intel Xeon).", "Together these used 44 vCPU-minutes."]}}